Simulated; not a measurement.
{"step": "the O vacancy + H₂ → 2 H on its cations", "site": "a vacancy of O", "place": "0.5 Å into the monoclinic HfO₂ from interface 2, monoclinic HfO₂(001) over amorphous SiO₂", "stack": "monoclinic HfO₂(001) on amorphous SiO₂", "series": ["the reactions of one O vacancy (at O212, a vacancy of O) in a stack of monoclinic HfO₂(001) on amorphous SiO₂, by the reagent"], "model": "The clean cell has 267 atoms and is 11.5 × 11.6 Å in the plane. It repeats 13 Å of monoclinic HfO₂ and 14 Å of amorphous SiO₂, with no vacuum. The periodic stack has 13 Å of monoclinic HfO₂(001), at its own lattice, and 14 Å of amorphous SiO₂, with two abrupt interfaces and no hydrogen. The glass was melted and quenched between the crystal's faces, with springs to keep the crystal whole, on the learned potential NEP89, and then annealed on the learned potential PET-MAD, while a restraint kept the layers from polarising along the normal. This one was chosen from 8 that r²SCAN relaxed, by their energies, gaps, built-in fields and odd coordinations. r²SCAN aged it by keeping whichever of 377 local disturbances lowered it, and relaxed its atoms and its period. It is one model of many possible local structures.", "method": "Plane-wave PAW DFT in our DFT code, with waves that fade out about a cutoff of 510 eV and end at 561, the one k-point (¼, ¼, ¼) and 0.01 eV of Gaussian smearing. A model of springs sketched routes for this step, with its possible partners and the sides from which they meet. PET-MAD and another learned potential followed those, and proposed 3 routes. The meta-GGA r²SCAN took a single point at each one's top, and relaxed the ends of each, with all atoms free in a fixed lattice. It ran a climbing-image nudged elastic band of five inner images on 2 of them, and the one with about the lowest top is given, with a preference for the named bonds and for low ends. The screened hybrid HSE06 then relaxed that route's ends and band again. The values in the double range-separated hybrid HISS are single points on HSE06's structures. The values in r²SCAN+rVV10 and the GGA RPBE are single points on r²SCAN's structures. The periodic images of each stage's fitted dipole are removed by this study's own model of layered dielectrics. Every functional's start, top and end were solved with a search for lower electronic states. This is one step at one site of one model, and another mechanism can be lower. The energies have no vibrations, tunnelling or temperature.", "known_errors": "Against 10 measured activation energies of H₂'s reaction with dangling bonds and of the H's loss, with zero-point terms, HSE06 was 0.35 eV off on average (16% of their size). That missed our marks, but beat predicting no change between like cases. The others' mean misses were: HISS 0.36 eV (17%), r²SCAN 0.39 eV (18%). At the Si and Ge of a channel, its barriers counted from H₂ in the gas were on average 0.33 eV too low (21%), and its energies to free an H atom 0.48 eV too high (18%). Some of the measured barriers count from H₂ dissolved in the oxide, which could move that first error by 0.1 eV (6%) either way. Those are all in Si, SiGe, SiC or SiO₂, and no other material's, passivant's or step's energy was checked. In 162 cases drawn at random, a wider search from another seed found a top over 0.1 eV lower in r²SCAN for 11, by up to 1.05 eV (65% of its barrier). In 124 cases, VASP's r²SCAN barrier on the same structures differed by 0.01 eV on average (0.9%). A site alone was relaxed once from the clean stack's structure, with no search for lower forms. ", "notes": ["In HSE06 and r²SCAN the start lies under 0.03 eV below the top, and so is hardly a minimum.", "The two paths differ in whether Hf2–O230 changes, so some of the functionals' spread may come from that."], "conventions": "The reaction energy is the end's less the start's. Each is this route's own local minimum, with the reactants or the products side by side, and their lowest form can lie well under it. Atoms keep their numbers in the clean stack, but for added ones and the site's own H, which follow those, and z runs across the layers. Each near atom is given in one periodic image, so a bond may cross the cell's edge. An IAO charge is an atom's charge in our DFT code's intrinsic atomic orbitals.", "bonds_in_HSE06": {"broken": ["Hf2–O96", "Hf5–Si187", "H268–H269"], "formed": ["Hf5–H268", "Hf5–H269", "Si187–H268"]}, "barrier_eV": {"HSE06": 0.02, "HISS": 0.04, "r²SCAN": 0.02, "r²SCAN+rVV10": 0.02, "RPBE": 0.0}, "reverse_barrier_eV": {"HSE06": 2.41, "HISS": 2.59, "r²SCAN": 2.51, "r²SCAN+rVV10": 2.51, "RPBE": 2.23}, "reaction_energy_eV": {"HSE06": -2.39, "HISS": -2.55, "r²SCAN": -2.49, "r²SCAN+rVV10": -2.49, "RPBE": -2.23}, "eV over the neutral site alone and H₂ in the gas": {"start": {"HSE06": 1.46, "HISS": 1.45, "r²SCAN": 1.41, "r²SCAN+rVV10": 1.32, "RPBE": 1.68}, "top": {"HSE06": 1.48, "HISS": 1.49, "r²SCAN": 1.43, "r²SCAN+rVV10": 1.34, "RPBE": 1.68}, "end": {"HSE06": -0.93, "HISS": -1.1, "r²SCAN": -1.08, "r²SCAN+rVV10": -1.17, "RPBE": -0.55}}, "agreement_of_the_functionals": {"spread_of_the_barrier": "0.04 eV, where HSE06's barrier is 0.02 eV", "all_give_the_reaction_energy_one_sign": true}, "paths": {"HSE06": {"distance_along_it_angstrom": [0.0, 0.81, 2.12, 3.1, 4.36, 5.44, 6.51], "uncorrected_energy_eV": [0.0, 0.02, -0.29, -0.67, -0.85, -2.02, -2.39], "lengths_angstrom": {"Hf2–O96": [2.69, 2.89, 3.09, 3.12, 3.13, 3.2, 3.37], "Hf5–Si187": [2.79, 2.8, 2.82, 2.83, 2.86, 3.09, 3.24], "Hf5–H268": [4.56, 4.06, 3.21, 2.71, 2.15, 2.01, 2.08], "Hf5–H269": [5.21, 4.78, 3.96, 3.23, 2.33, 2.06, 1.97], "Hf8–H268": [2.16, 2.05, 2.08, 2.26, 2.53, 3.15, 3.45], "Si187–H268": [4.09, 3.66, 2.94, 2.52, 2.2, 1.52, 1.51], "H268–H269": [0.75, 0.76, 0.76, 0.77, 0.83, 1.53, 1.86]}}, "r²SCAN": {"distance_along_it_angstrom": [0.0, 0.77, 1.99, 3.11, 4.33, 5.47, 6.55], "uncorrected_energy_eV": [0.0, 0.02, -0.25, -0.71, -0.91, -2.22, -2.5], "lengths_angstrom": {"Hf2–O96": [2.7, 2.89, 3.1, 3.14, 3.16, 3.24, 3.41], "Hf2–O230": [3.23, 3.13, 3.0, 2.97, 2.94, 2.93, 2.78], "Hf5–Si187": [2.79, 2.8, 2.81, 2.83, 2.88, 3.15, 3.24], "Hf5–H268": [4.57, 4.1, 3.31, 2.7, 2.14, 2.04, 2.07], "Hf5–H269": [5.22, 4.81, 4.06, 3.24, 2.35, 2.06, 1.97], "Hf8–H268": [2.16, 2.05, 2.07, 2.26, 2.55, 3.2, 3.45], "Si187–H268": [4.1, 3.68, 3.03, 2.53, 2.15, 1.51, 1.51], "H268–H269": [0.75, 0.75, 0.76, 0.77, 0.84, 1.63, 1.86]}}}, "hydrogen's_vibrations_in_r²SCAN": {"moving_atoms_with_all_others_held": ["H268", "H269"], "harmonic_modes_per_cm": {"start": [530, 657, 762, 999, 1134, 4169], "top": [398, 678, 859, 1219, 1277, 4107], "end": [639, 837, 1023, 1114, 1563, 2127], "H₂ in the gas": [4437]}, "note": "The top's unstable mode needs atoms that are held here, so it isn't among these, and the top's zero-point term keeps a mode too many.", "zero_point_energy_to_add_eV": {"barrier": {"H": 0.018, "D": 0.013}, "top_over_H₂_in_the_gas": {"H": 0.25, "D": 0.18}, "reverse_barrier": {"H": 0.077, "D": 0.054}, "reaction_energy": {"H": -0.059, "D": -0.042}}}, "rates": {"about": "Estimates as (kT/h) exp(−barrier/kT), with any zero-point term above, and with no entropy or tunnelling. They are for atoms that already lie as at that end, so the supply of a reactant isn't in them. A barrier under 0.15 eV has none, nor has a path with no top between its ends, or an end that is held or that lies over a dip. The isotope ratio is from the harmonic partition functions of the modes above. An error of 0.1 eV is a factor of 18 at 125 °C, and of 6 at 400 °C.", "reverse at 125 °C": {"log10_per_second": {"HSE06": -18.6, "HISS": -20.8, "r²SCAN": -19.8, "r²SCAN+rVV10": -19.8, "RPBE": -16.3}, "spread_in_decades": 4.5, "rate_over_that_with_D_for_every_moving_H": 0.5}, "reverse at 400 °C": {"log10_per_second": {"HSE06": -5.5, "HISS": -6.8, "r²SCAN": -6.2, "r²SCAN+rVV10": -6.2, "RPBE": -4.1}, "spread_in_decades": 2.7, "rate_over_that_with_D_for_every_moving_H": 0.6}}, "electrons_in_HSE06": {"gap of monoclinic HfO₂, eV": 5.68, "start": {"iao_charges": {"H268": -0.01, "H269": 0.12, "Si187": 1.09, "Hf5": 1.4, "Hf8": 1.55}, "localised orbitals over the valence edge of monoclinic HfO₂": [{"eV": 2.06, "spin": "both", "filling": 1.0, "largest_shares": {"Si187": 0.4, "Hf5": 0.18, "O239": 0.11, "O243": 0.07}}, {"eV": 5.79, "spin": "both", "filling": 0.0, "largest_shares": {"Hf5": 0.4}}]}, "top": {"iao_charges": {"H268": 0.01, "H269": 0.13, "Si187": 1.09, "Hf5": 1.4, "Hf8": 1.51}, "localised orbitals over the valence edge of monoclinic HfO₂": [{"eV": 2.02, "spin": "both", "filling": 1.0, "largest_shares": {"Si187": 0.4, "Hf5": 0.17, "O239": 0.11, "O243": 0.07}}, {"eV": 5.73, "spin": "both", "filling": 0.0, "largest_shares": {"Hf5": 0.37, "Hf8": 0.07}}]}, "end": {"iao_charges": {"H268": -0.24, "H269": -0.33, "Si187": 1.63, "Hf5": 1.44, "Hf8": 1.53}, "localised orbitals over the valence edge of monoclinic HfO₂": [{"eV": 0.34, "spin": "both", "filling": 1.0, "largest_shares": {"H269": 0.38, "O95": 0.13, "H268": 0.07}}]}}, "ends_in_HSE06": {"start": [{"atom": "H268", "bonds_angstrom": {"H269": 0.755}}, {"atom": "H269", "bonds_angstrom": {"H268": 0.755, "Hf8": 2.132}, "bond_angles_degrees": [81.9]}, {"atom": "Si187", "bonds_angstrom": {"O216": 1.666, "O243": 1.68, "O239": 1.697, "Hf5": 2.795}, "bond_angles_degrees": [83.2, 102.5, 103.3, 107.1, 113.2, 144.2]}, {"atom": "Hf5", "bonds_angstrom": {"O112": 2.044, "O128": 2.051, "O223": 2.057, "O110": 2.144, "O251": 2.211, "Si187": 2.795}}, {"atom": "Hf8", "bonds_angstrom": {"O143": 2.059, "O234": 2.081, "O126": 2.094, "O102": 2.127, "H269": 2.132, "O113": 2.138, "O95": 2.302}}], "end": [{"atom": "H268", "bonds_angstrom": {"Si187": 1.51, "Hf5": 2.077}, "bond_angles_degrees": [128.2]}, {"atom": "H269", "bonds_angstrom": {"Hf5": 1.972, "Hf8": 2.061}, "bond_angles_degrees": [165.8]}, {"atom": "Si187", "bonds_angstrom": {"H268": 1.51, "O243": 1.608, "O216": 1.623, "O239": 1.628}, "bond_angles_degrees": [95.8, 102.6, 109.5, 111.5, 116.5, 118.2]}, {"atom": "Hf5", "bonds_angstrom": {"H269": 1.972, "O128": 2.02, "O112": 2.04, "H268": 2.077, "O110": 2.121, "O223": 2.127, "O251": 2.169}}, {"atom": "Hf8", "bonds_angstrom": {"O143": 2.018, "O126": 2.052, "H269": 2.061, "O113": 2.122, "O234": 2.192, "O95": 2.228, "O102": 2.241}}]}, "near_atoms_in_HSE06_angstrom": {"start": {"H269": [0.4, 0.19, -0.05], "H268": [-0.35, 0.13, -0.02], "O143": [1.9, -0.4, 0.61], "Hf8": [0.27, -1.07, 1.66], "O134": [-1.04, -0.63, -1.8], "O203": [-1.43, 1.71, -0.74], "O126": [-1.03, 0.53, 2.04], "O234": [0.14, -2.37, 0.04], "Si164": [-0.27, -2.01, -1.53], "Si188": [-1.77, 0.81, -1.99], "O131": [0.64, 2.63, 0.88], "Hf4": [-1.27, 2.38, 1.11], "O208": [1.12, 1.38, -2.52], "O102": [1.66, -0.43, 3.14], "Hf2": [3.35, 0.02, 1.71], "O95": [-1.3, -1.63, 3.25], "O216": [-1.38, -3.16, -1.8], "O113": [0.78, -2.92, 2.6], "Si187": [-2.33, -3.43, -0.45], "O251": [-4.21, -0.35, 0.23], "Hf14": [-2.13, 0.16, 3.88], "Si181": [-4.52, -0.15, -1.39], "Hf5": [-3.99, -2.2, 1.43], "O112": [-3.88, -0.63, 2.73], "O243": [-1.49, -4.64, 0.35], "O238": [-4.82, -1.62, -1.98], "O239": [-3.8, -3.95, -1.11], "O128": [-3.56, -4.12, 2.0], "Si159": [-5.13, -3.02, -1.27], "O223": [-5.64, -2.7, 0.29], "O96": [5.42, 0.6, 3.33], "O110": [-5.39, -2.72, 2.97], "O195": [-3.22, -5.43, -3.44]}, "top, those over 0.1 Å from the start": {"H269": [0.0, 0.0, 0.0], "H268": [-0.72, -0.17, 0.14], "O143": [1.7, -0.28, 0.58], "O134": [-0.96, -0.65, -1.87], "Hf2": [3.23, 0.04, 1.62]}, "end, those over 0.1 Å from the start": {"H269": [-1.96, -1.92, 1.49], "H268": [-2.67, -2.44, -0.14], "O143": [1.34, -0.33, 0.52], "Hf8": [-0.04, -1.2, 1.7], "O134": [-0.96, -0.71, -1.49], "O203": [-1.32, 1.69, -0.66], "O126": [-1.16, 0.48, 2.03], "O234": [0.13, -2.61, 0.03], "Si164": [-0.19, -2.11, -1.49], "Si188": [-1.68, 0.71, -1.84], "O131": [0.64, 2.58, 1.0], "O208": [1.15, 1.27, -2.49], "O102": [1.57, -0.4, 3.04], "Hf2": [2.95, 0.06, 1.44], "O95": [-1.06, -1.47, 3.66], "O216": [-1.29, -3.23, -2.0], "Si187": [-2.33, -3.73, -0.86], "Hf14": [-2.15, 0.22, 3.95], "Hf5": [-3.91, -2.18, 1.5], "O243": [-1.62, -4.74, 0.18], "O239": [-3.84, -4.06, -1.34], "O223": [-5.54, -2.79, 0.27], "O96": [5.56, 0.71, 3.48], "O195": [-3.15, -5.51, -3.46]}}, "other_routes_in_r²SCAN": ["Its top lies 0.57 eV under the given one's, and in it Si187–H269 also breaks and H268–H269 doesn't change as named."], "run_times": ["r²SCAN relaxation in our DFT code (267 atoms): 128 s on 16 vCPUs (AMD EPYC).", "r²SCAN single point with a search for lower states in our DFT code, 5 runs (266 to 268 atoms): 174 to 1,081 s each on 32 vCPUs (AMD EPYC, Intel Xeon).", "sketches of the reaction's routes from a model of springs: 4 s on 2 vCPUs (AMD EPYC).", "searches for saddles and their ends with a learned potential, and not DFT (268 atoms): 31 s on one shared H100.", "r²SCAN single point in our DFT code, 3 runs (268 atoms): 113 to 163 s each on 16 vCPUs (Intel Xeon, Intel Xeon 6975P-C, Intel Xeon Platinum 8488C).", "r²SCAN relaxation of a reaction's end in our DFT code, 7 runs (266 to 268 atoms): 162 to 786 s each on 16 vCPUs (AMD EPYC, Intel Xeon).", "search of the reaction's routes with the learned potential PET-MAD (268 atoms): 949 s on 16 vCPUs (AMD EPYC).", "r²SCAN elastic band in our DFT code, 2 runs (268 atoms): 922 to 2,389 s each on 32 vCPUs (AMD EPYC, Intel Xeon).", "HSE06 relaxation in our DFT code (267 atoms): 445 s on 32 vCPUs (AMD EPYC).", "HSE06 single point with a search for lower states in our DFT code (267 atoms): 61 s on one H200.", "HSE06 relaxation of a reaction's end in our DFT code, 2 runs (268 atoms): 294 to 359 s each on 32 vCPUs (AMD EPYC).", "HSE06 elastic band in our DFT code (268 atoms): 151 s on one H100.", "HSE06 single point with a search for lower states in our DFT code, 4 runs (266 to 268 atoms): 63 to 66 s each on one H100.", "HSE06 relaxation of a reaction's end in our DFT code (266 atoms): 26 s on one H100.", "HISS single point with a search for lower states in our DFT code, 4 runs (266 to 268 atoms): 81 to 84 s each on one H100.", "HISS single point with a search for lower states in our DFT code (267 atoms): 89 s on one H200.", "RPBE single point with a search for lower states in our DFT code, 5 runs (266 to 268 atoms): 93 to 145 s each on 32 vCPUs (AMD EPYC, Intel Xeon).", "r²SCAN+rVV10 single point with a search for lower states in our DFT code, 5 runs (266 to 268 atoms): 114 to 217 s each on 32 vCPUs (AMD EPYC, Intel Xeon).", "r²SCAN displacements of hydrogen in our DFT code, 3 runs (268 atoms): 471 to 2,609 s each on 16 vCPUs (AMD EPYC, Intel Xeon)."]}